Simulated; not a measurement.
{"property": "binding of a point defect to a dislocation", "host": "GaSb", "host_structure": "zinc-blende", "dislocation": "30° Shockley partial", "burgers_vector": "1/6⟨112⟩, 2.50 Å long", "line": "⟨110⟩", "glide_plane": "{111}", "core": "Sb core", "form": "glide set, with its core atoms paired along the line", "defect": "Cu in place of Ga", "series": ["Substitutes for Ga, and its vacancy, at the 30° Shockley partial (Sb core) in GaSb, by defect", "Cu in place of Ga at the dislocations of GaSb, by dislocation"], "definition": "The defect's energy in the perfect crystal less that at its best place found at the core, each over the same cell without it, so that a positive value means attraction. The defect is defined by the atoms added and removed, and may take any shape. The main value has the Fermi level at the middle of each method's own gap, and on each side the charge that HSE06 makes stable there, among those found. The cores' own bands keep their filling.", "cell": "A periodic cell of 576 atoms, 17.3 Å long along the line, has two straight dislocations of opposite sign, joined by a ribbon of intrinsic stacking fault. Each lies 21 Å from the nearest other, and the cell was strained to cancel its mean stress, except along the line. The two cores are chemically unlike, and can carry opposite charges, which shifts each one's electrostatic potential. One dislocation takes the defect.", "method": "Plane-wave PAW DFT in our DFT code, at 0 K, with no vibrations or spin–orbit coupling. Every run has a cutoff of 330 eV (the middle of its fade, and below the program's default for many elements), with our DFT code's larger frozen core for Sb, and Gaussian smearing of 0.01 eV. r²SCAN relaxed the structures, at its own lattice. The values in HSE06 and a dielectric-dependent r²SCAN hybrid (6.4% exact exchange, which is 1/ε∞ in r²SCAN) are single points on those. Each supercell's energy follows our DFT code's search for lower electronic states, magnetic ones included. The exceptions are these runs, which lacked the memory for it, and began from r²SCAN's moments, or had no spin where it had none: HSE06 at the core, at the charge 0. The reference is a perfect supercell of 576 atoms with the same length along the line. Forces are under 0.02 eV/Å, at the k-point (¼, ¼, ¼). Charged cells have Kumagai and Oba's correction, with r²SCAN's static permittivity (a mean of 16.8), and the two cells are aligned by the potential at the atoms farthest from the cores. A charge counts only where our own test finds its carriers bound to the defect, and not spread through the cell or along a core. A carrier that only a hybrid's own relaxation would trap is missed.", "search": "At the core the learned potential PET-MAD made 68 relaxations, from unlike sites and from random leaps. At each charge of the main search another learned potential relaxed 48 starts. DFT relaxed 20 structures: the lowest of those and some sites picked for their strain or bonding, and at other charges its own lowest and some with a bond opened. The perfect crystal was searched likewise, with 6 in DFT.", "known_errors": "This kind of calculation missed its small check against measurements. In Si, r²SCAN binds neutral O 44% and neutral B 90% more strongly than measured, and neutral Au 53% more weakly, though measurements average over sites. A weaker check of sites, mostly against images of nitride alloys, passed with 9 of 10: in eight cases in GaN, AlN and diamond (four from one experiment) r²SCAN puts the solute on the observed side of the core, as its size alone would, and in GaN it picks the dislocation that gathers more Al, but not the one that gathers more Mg. Binding energies in other hosts, and the charge levels, are unchecked. In 15 repeats, a cell with 1.8 times the atoms changed r²SCAN's binding by 0.025 eV (3%) on average, and by up to 0.08 eV (20%) for a charged dopant in GaAs. In 5, a longer line changed it by 0.016 eV (1%) on average. In 29 random cases, two searches from different seeds, one twice as wide and neither with exchanges of atoms, gave main values within 0.05 eV in 25. For a vacancy and an interstitial in SiC they differed by 0.6 and 0.7 eV (19 and 66%). In 6 cases the energy at some charge differed by over 0.1 eV, so the other charges and the levels are less sure. On 67 bindings in 14 semiconductors, r²SCAN in VASP differed by 0.024 eV (2%) on average, and at most by 0.18 eV (43%), for Cu in InP. That leaves out five in which VASP ended in another spin state, and those in which it gave no value. In 58 tests of r²SCAN, PBEsol and RPBE on small cells, these settings gave forces within 0.5% of those at 600 eV with the default cores.", "doubts": ["A charged defect's binding here includes the electrostatic potential of a charged line, which depends on the distance to the other core, and in a real crystal on its screening.", "Some of these results are doubtful; see the notes after them."], "charge": {"at_the_core": -2, "in_the_perfect_crystal": -2}, "binding_energy_eV": {"r²SCAN": 0.47, "HSE06": 0.53, "dielectric-dependent r²SCAN hybrid": 0.5}, "agreement": "All find attraction. They span 0.06 eV, or 12% of their mean size.", "by_charge": {"+2": {"r²SCAN at the core": "leaves holes in a band", "r²SCAN in the perfect crystal": "leaves holes in a band"}, "0": {"r²SCAN at the core": "4 Sb at 2.56–2.57 Å, 0.0 μB", "r²SCAN in the perfect crystal": "4 Sb at 2.52–2.53 Å, 0.0 μB", "binding_eV": {"r²SCAN": 0.63, "HSE06": 0.73}}, "−1": {"r²SCAN at the core": "4 Sb at 2.56–2.57 Å, 1.0 μB", "r²SCAN in the perfect crystal": "4 Sb at 2.52–2.53 Å, 1.0 μB", "binding_eV": {"r²SCAN": 0.56, "HSE06": 0.66}}, "−2": {"r²SCAN at the core": "4 Sb at 2.55–2.56 Å, 0.0 μB", "r²SCAN in the perfect crystal": "4 Sb at 2.51–2.52 Å, 0.0 μB", "binding_eV": {"r²SCAN": 0.47, "HSE06": 0.53}}}, "charge_levels": {"about": "Transitions between the charges that count, in eV above the perfect crystal's valence edge, so with no shallow, hydrogen-like ones. HSE06 has only the charges that r²SCAN makes stable, or nearly so, in or near its gap, at the core or in the crystal. The core's are given only within the window in which the clean core stays neutral, as judged by the clean array's bands and by opening a bond to trap two carriers.", "r²SCAN": {"crystal's_gap": 0.42, "in_the_perfect_crystal": {"0/−1": 0.05, "−1/−2": 0.14}, "window": [0.09, 0.36], "at_the_core": {"0/−1": 0.12, "−1/−2": 0.23}, "binding_eV_with_the_Fermi_level_at_the_window's_ends": [0.59, 0.47]}, "HSE06": {"crystal's_gap": 0.78, "in_the_perfect_crystal": {"0/−1": 0.07, "−1/−2": 0.18}, "window": [0.1, 0.65], "at_the_core": {"−1/−2": 0.31}, "binding_eV_with_the_Fermi_level_at_the_window's_ends": [0.69, 0.53]}}, "structures_in_r²SCAN": {"about": "Of the main states. Atoms are given in Å from the guest, with z along the line, and at the core y normal to {111}. The crystal's nearest neighbours are 2.66 Å apart. A Löwdin charge depends on its basis, and suits only a comparison of the two places.", "clean_core": {"period_ang": 8.67, "in_8.67_ang_of_line": {"rings_of_3_4_5_or_7_atoms": {"5": 3}, "atoms_without_their_four_usual_neighbours": {"Sb bonded to 3 Ga and 1 Sb": 2}}, "shortest_and_longest_bonds_ang": {"Ga–Sb": [2.61, 2.76], "Sb–Sb": [2.93, 2.93]}, "least_and_greatest_bond_angle_deg": [92, 123]}, "at_the_core": {"ang_from_the_core's_middle": 2.1, "side": "level with its middle", "clean_site's_Voronoi_volume_percent_over_the_crystal's": 7.4, "clean_site's_neighbours": {"Sb": 4}, "electron's_potential_energy_at_the_clean_site_over_the_far_atoms'_eV": -0.22, "nearest_atoms": "4 Sb at 2.55–2.56 Å", "ang_off_its_site": 0.04, "host_atoms_that_moved_over_0.3_bonds": 0, "Lowdin_charge_e": 0.65, "moment_added_to_the_cell_muB": 0.0, "charge_correction_eV": 0.16, "atoms": ["Cu 0.00 0.00 0.00", "Sb 1.19 -0.81 -2.10", "Sb 1.40 -0.86 1.95", "Sb -2.15 -0.98 0.97", "Sb -0.23 2.48 -0.58", "Ga -1.53 3.48 1.45", "Ga 0.23 0.00 4.13", "Ga 2.21 3.54 -0.48", "Ga -2.24 -3.56 0.42", "Ga 1.48 -3.44 -2.12", "Ga 3.85 0.01 1.99", "Ga 3.69 0.02 -2.34", "Ga 1.51 -3.47 2.24", "Ga 0.26 0.02 -4.44", "Sb -0.19 2.62 3.72", "Sb -2.17 -1.06 3.91", "Ga -4.55 0.02 0.78", "Ga -1.48 3.49 -2.76"]}, "in_the_perfect_crystal": {"nearest_atoms": "4 Sb at 2.51–2.52 Å", "ang_off_its_site": 0.0, "host_atoms_that_moved_over_0.3_bonds": 0, "Lowdin_charge_e": 0.66, "moment_added_to_the_cell_muB": 0.0, "charge_correction_eV": 0.17, "atoms": ["Cu 0.00 0.00 0.00", "Sb 0.00 2.51 0.00", "Sb 1.19 -0.84 -2.05", "Sb 1.19 -0.84 2.05", "Sb -2.37 -0.84 0.00", "Ga -1.21 3.53 2.10", "Ga -1.21 3.53 -2.10", "Ga -3.73 -0.04 -2.10", "Ga -3.73 -0.04 2.10", "Ga 0.05 -0.04 4.28", "Ga 2.43 3.53 0.00", "Ga 0.05 -0.04 -4.28", "Ga -2.52 -3.47 0.00", "Ga 3.69 -0.04 2.18", "Ga 3.69 -0.04 -2.18", "Ga 1.26 -3.47 2.18", "Ga 1.26 -3.47 -2.18"]}}, "notes_on_the_results": {"doubts": ["Our DFT code warned of gap_may_close in HSE06 and the dielectric-dependent r²SCAN hybrid."]}, "run_times": ["r²SCAN relaxation of the host alone in the dipole's cell, with a search for lower electronic states, in our DFT code (576 atoms): 65 s on one H100.", "a search of a defect's sites and shapes, with the learned potential PET-MAD, 2 runs (576 atoms): 171 to 458 s each on 16 vCPUs (AMD EPYC).", "r²SCAN relaxation of the defect in the dipole's cell, with a search for lower electronic states, in our DFT code, 20 runs (576 atoms): 78 to 122 s each on one H100.", "relaxations with a learned potential, and not DFT, 8 runs (576 atoms): 3 to 9 s each on one shared H100.", "HSE06 single point of the defect in the dipole's cell, with a search for lower electronic states, in our DFT code, which lacked memory, which ended unfinished: 1,937 s on 32 vCPUs (AMD EPYC).", "HSE06 single point of the defect in the dipole's cell, with no search for lower electronic states, in our DFT code (576 atoms): 43 s on one H100.", "HSE06 single point of the host alone in the dipole's cell, with a search for lower electronic states, in our DFT code (576 atoms): 136 s on one H100.", "HSE06 single point of the defect in the dipole's cell, with a search for lower electronic states, in our DFT code, 3 runs (576 atoms): 177 to 210 s each on one H100.", "r²SCAN relaxation of carriers that the clean core traps, in the dipole's cell, with a search for lower electronic states, in our DFT code, 2 runs (576 atoms): 65 to 72 s each on one H100.", "HSE06 single point of carriers that the clean core traps, in the dipole's cell, with a search for lower electronic states, in our DFT code (576 atoms): 144 s on one H100.", "dielectric-dependent r²SCAN hybrid single point of the defect in the dipole's cell, with a search for lower electronic states, in our DFT code (576 atoms): 176 s on one H100.", "dielectric-dependent r²SCAN hybrid single point of the host alone in the dipole's cell, with a search for lower electronic states, in our DFT code (576 atoms): 178 s on one H100.", "r²SCAN relaxation of the host alone in the perfect supercell, with a search for lower electronic states, in our DFT code (576 atoms): 57 s on one H100.", "r²SCAN relaxation of the defect in the perfect supercell, with a search for lower electronic states, in our DFT code, 6 runs (576 atoms): 80 to 129 s each on one H100.", "HSE06 single point of the defect in the perfect supercell, with a search for lower electronic states, in our DFT code, 3 runs (576 atoms): 179 to 225 s each on one H100.", "HSE06 single point of the host alone in the perfect supercell, with a search for lower electronic states, in our DFT code (576 atoms): 136 s on one H100.", "dielectric-dependent r²SCAN hybrid single point of the defect in the perfect supercell, with a search for lower electronic states, in our DFT code (576 atoms): 191 s on one H100.", "dielectric-dependent r²SCAN hybrid single point of the host alone in the perfect supercell, with a search for lower electronic states, in our DFT code (576 atoms): 161 s on one H100."]}